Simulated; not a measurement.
{"property": "migration barrier of a dopant or an impurity", "host": "SiC", "host_structure": "3C", "guest": "Br", "defect": "interstitial Br", "charge": -1, "unpaired_electrons": 0, "choice_of_charge": "A rough first look in r²SCAN tried the charges +1 and −1. This one was taken as the usual ion. It needn't be the stable one at a given Fermi level.", "definition": "The highest point of the lowest path that was found on which the guest can travel without end in at least one direction, counted from the defect's lowest form (a form is a relaxed local minimum), at a fixed charge and spin. As for diffusion in equilibrium, the path needn't pass through that form, though a guest that starts there has to get out of it first. The guest may take a host atom's site while that atom stays beside it (within 3.3 Å for the lowest form, unless the path has a lower one, and about 4.7 Å on the way, or 0.3 Å more in the larger cell). It leaves out the energy to form the defect, and any trapping at others.", "method": "Plane-wave PAW DFT in our DFT code, on the host's r²SCAN lattice, with the supercell fixed and all atoms free. Forms were relaxed from many starts and joined by climbing-image elastic bands, in r²SCAN at 420 eV, in 128 sites with one mean-value k-point. The search then went on from its low forms and hops in 250 sites with one mean-value k-point. In all it took 73 relaxations and 66 bands in r²SCAN. r²SCAN's barrier is from single points on the deciding structures, at 520 eV with 2×2×2 k-points. HSE06's adds to each of those the change from r²SCAN to HSE06 in the 128-site cell, where both relaxed the forms and the bands. HSE06 had no search of its own. The barrier has no spin polarisation. Single points at 420 eV, with the searches' k-points, then tested the lowest form and the highest saddle against r²SCAN's triplet and, if that lay under 2.5 eV above, against a start with opposite spins. Warnings about magnetism can come from those. A charged cell has a uniform background, and no correction, which would nearly cancel in a barrier. There is no zero-point, thermal, spin–orbit or added dispersion term.", "known_errors": "Against measured barriers of interstitials, r²SCAN missed 13 in covalent semiconductors, mostly silicon, by 0.11 eV on average (at worst 0.75 too low); 5 of H, Li and He in TiO₂, SnO₂ and In₂O₃ by 0.42 eV on average (at worst 1.15 too low); and 10 loosely measured ones, most in nitrides, by 0.43 eV on average (at worst 1.15 too low). HSE06 did about as well. None was of a halogen or in HfO₂, ZrO₂ or Al₂O₃, and a measured barrier can include trapping or be along a harder direction. The search can miss a lower form or path. A second one, with other random starts and twice the effort, moved 3 of 97 barriers by over 0.1 eV. VASP, on the same structures, came within 0.02 eV of 18 r²SCAN barriers of closed-shell defects in hosts with a gap, on average, and 0.11 at worst.", "doubts": ["Some of these results are doubtful; see the notes after them."], "migration_barrier_eV": {"r2SCAN": 1.16, "HSE06": 1.19}, "r2SCAN_barrier_is_for_travel": "in all three dimensions", "directions": {"about": "These are r²SCAN's as relaxed, and those by extent count from form A. Directions and planes are in the conventional cell, and stand for their equivalents, which together may span more dimensions than one path does. All but the lowest had a lighter search, and so are upper bounds.", "r2SCAN_barriers_by_extent_of_travel_eV": {"in all three dimensions": 1.3}}, "path": {"about": "Structures and energies here are r²SCAN's as relaxed, before the final single points, and energies count from form A. A letter stands for all of a form's copies by symmetry, and a hop may be taken either way. Up to five of the lowest forms are listed, with those on the path. Other atoms than those named may lie well off their sites. A hop's end can differ from its form's energy, since with few k-points the copies do, and since nearly alike structures count as one form.", "forms": {"A": {"r2SCAN_energy_eV": 0.0, "is": "Br between the sites, with a displaced Si atom 2.1 Å from it. Nearest to the guest are 1 C at 1.90 Å, 1 Si at 2.09 Å and 1 C at 2.14 Å."}, "B": {"r2SCAN_energy_eV": 1.36, "is": "Br on a site of C, with a displaced C atom 2.5 Å from it. Nearest to the guest are 4 Si at 2.27 to 2.36 Å and 1 C at 2.46 Å."}, "C": {"r2SCAN_energy_eV": 1.67, "is": "Br 0.6 Å from a site of C, with a displaced C atom 2.4 Å from it. Nearest to the guest are 4 Si at 2.18 to 2.37 Å and 1 C at 2.37 Å."}, "D": {"r2SCAN_energy_eV": 4.57, "is": "Br between the sites. Nearest to the guest are 4 Si at 2.11 Å and 6 C at 2.42 to 2.43 Å."}}, "hops": [{"hop": 1, "between": ["A", "A"], "largest_moves": "Br by 1.4 Å", "r2SCAN_energies_along_it_eV": [0.0, 0.66, 1.3, 1.13, 0.15, 0.11], "is_the_highest": true}, {"hop": 2, "between": ["A", "A"], "largest_moves": "Br by 1.3 Å", "r2SCAN_energies_along_it_eV": [0.14, 0.06, 0.43, -0.02, 0.0]}, {"hop": 3, "between": ["A", "A"], "largest_moves": "Si by 1.2 Å", "r2SCAN_energies_along_it_eV": [0.14, 0.26, 0.62, 0.23, 0.11]}], "a_sequence_of_hops_that_repeats": [1, 2, 3], "at_the_highest_saddle": "Nearest to the guest are 1 C at 1.73 Å."}, "r2SCAN_as_relaxed_by_sites_in_the_supercell_eV": {"128": 1.33, "250": 1.3, "128, for the larger cell's form and saddle": 1.13}, "structures": {"about": "The cells are the host's r²SCAN ones. The atoms are those within 4.5 Å of the guest, in Å from it, as r²SCAN relaxed them. The saddle needn't lie beside the lowest form.", "space_group": "F-43m (216)", "conventional_cell_ang": [[4.356, 0.0, 0.0], [0.0, 4.356, 0.0], [0.0, 0.0, 4.356]], "supercell_ang": [[0.0, 10.891, 10.891], [10.891, 0.0, 10.891], [10.891, 10.891, 0.0]], "lowest_form": ["Br 0.00 0.00 0.00", "C 0.33 -1.32 -1.33", "Si -1.94 0.56 0.56", "C 0.26 1.50 1.50", "Si 1.25 -2.19 0.07", "Si 1.25 0.07 -2.19", "Si 1.20 0.17 2.38", "Si 1.20 2.38 0.17", "C 2.26 -0.98 1.21", "C 2.25 1.21 -0.98", "C -2.35 1.32 -1.04", "C -2.36 -1.04 1.32", "Si -1.06 -2.13 -2.14", "Si -1.07 -2.02 2.28", "Si -1.07 2.28 -2.02", "C 0.04 -3.12 1.18", "Si 3.33 0.12 0.12", "C 0.04 1.19 -3.12", "Si -1.12 2.33 2.33", "C 0.03 -0.93 3.38", "C 0.03 3.38 -0.94", "Si -3.29 -2.08 0.12", "Si -3.29 0.12 -2.08", "C -2.15 -3.13 -0.97", "C -2.15 -0.97 -3.14", "C 2.31 -3.23 -1.00", "C 2.31 -1.00 -3.23", "Si -3.34 0.14 2.41", "Si -3.34 2.41 0.14", "C -2.18 1.23 3.45", "C -2.18 3.45 1.22", "C 2.28 1.24 3.45", "C 2.28 3.45 1.23", "Si -1.05 -4.22 0.11", "Si -1.05 0.11 -4.22", "Si 3.35 -2.08 -2.08"], "highest_saddle": ["Br 0.00 0.00 0.00", "C -0.13 -0.11 -1.72", "Si -1.60 1.37 0.68", "Si 1.38 -1.60 0.70", "C 2.18 -0.12 1.50", "C -0.13 2.19 1.50", "Si 1.06 1.08 -2.20", "C -0.11 -2.39 1.48", "C -2.40 -0.10 1.48", "Si -1.31 -1.29 -2.17", "Si 0.99 1.01 2.51", "C 2.02 2.04 -0.85", "Si -1.22 -1.21 2.49", "C 2.09 -2.31 -0.84", "C -2.32 2.11 -0.83", "C -2.26 -2.24 -0.83", "Si 3.14 0.97 0.28", "Si 0.95 3.16 0.28", "C -0.12 -0.10 3.55", "Si -1.19 -3.36 0.28", "Si -3.38 -1.17 0.28", "C 2.16 -0.10 -3.11", "C -0.12 2.18 -3.12", "Si 3.15 -1.18 -1.92", "Si -1.19 3.17 -1.93", "C -0.12 -2.38 -3.11", "C -2.39 -0.11 -3.11", "Si 0.96 -3.37 -1.92", "Si -3.38 0.97 -1.93", "Si 3.22 -1.22 2.53", "Si -1.23 3.24 2.53", "C 4.24 -0.11 -0.81", "C -0.12 4.25 -0.81", "Si 1.00 -3.43 2.52", "Si -3.45 1.01 2.52", "Si 0.99 -1.21 -4.11", "Si -1.23 1.00 -4.12"]}, "notes_on_the_results": {"doubts": ["The final single points moved r²SCAN's barrier by -0.14 eV, so it depends on the k-points, or on which electronic state a run finds."]}, "warnings_in_any_run_including_those_set_aside": {"cutoff_below_recommended": "The cutoff of 420 eV is below the recommended 500 eV.", "neb_end_point": "The last end point has a residual force of 0.0739 eV/Å, so the barrier from this end point is underestimated.", "lost_moment": "An atom or the cell lost its initial magnetic moment.", "gap_may_close": "The band gap may be spurious or overestimated because this calculation uses exact exchange with too few k-points."}, "run_times": ["a first look at one charge, with several r²SCAN relaxations side by side, in our DFT code (129 atoms): 127 s on 16 vCPUs (AMD EPYC).", "a stretch of the search, which is many r²SCAN relaxations and elastic bands, in our DFT code, 2 runs (129 to 251 atoms): 2,460 to 6,316 s each on 16 vCPUs (AMD EPYC).", "r²SCAN single point, in our DFT code, 2 runs (129 atoms): 20 to 28 s each on 16 vCPUs (AMD EPYC).", "r²SCAN single point, at the higher cutoff and on the finer mesh, in our DFT code, 2 runs (251 atoms): 111 to 114 s each on 16 vCPUs (AMD EPYC).", "relaxations in r²SCAN and then in HSE06, in our DFT code (129 atoms): 82 s on 16 vCPUs (AMD EPYC).", "elastic bands in r²SCAN and then in HSE06, with their ends' relaxations, in our DFT code (129 atoms): 334 s on 16 vCPUs (AMD EPYC).", "HSE06 single point, in our DFT code (129 atoms): 52 s on 16 vCPUs (AMD EPYC).", "r²SCAN single points that test a closed shell against spin-polarised states, in our DFT code (251 atoms): 175 s on 16 vCPUs (AMD EPYC).", "r²SCAN and HSE06 single points that test a closed shell against spin-polarised states, in our DFT code, 2 runs (129 atoms): 366 to 369 s each on 16 vCPUs (AMD EPYC)."]}